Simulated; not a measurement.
{"material": "GaN with Be on 4.17% of the cation sites and O on 4.17% of the anion sites, stress-free", "series": ["Wurtzites with 2 Be on cation sites and 2 O on anion sites, in a cell of 48 formula units, stress-free: the host changes", "GaN with 2 X on cation sites and 2 O on anion sites, in a cell of 48 formula units, stress-free: the element X changes", "GaN with n Be on cation sites and n O on anion sites, in a cell of 48 formula units, stress-free: the number n changes"], "method": "Plane-wave PAW DFT in our DFT code, with static nuclei, in a neutral periodic cell of 48 formula units, Ga46Be2N46O2. Structures were searched with the learned potential PET-MAD, which also proposed the steps, and relaxed on r²SCAN+rVV10's forces at the k-point (¼, ¼, ¼). Values in r²SCAN, PBEsol and LDA are each relaxed again in that functional, on its own lattice, and HSE06's are single points on the r²SCAN+rVV10 structures. Energies, gaps and charges are taken on four k-points that include Γ, after a search for lower electronic states, which also tries spin in the main method, and in the others if the gap is narrow. A gap is between the last filled and the first empty level there, a defect's included. The smooth cutoff is centred at 570 eV, or 510 eV in HSE06. The cell's size and c/a are free, and it keeps its hexagonal shape. The cations are in one fixed quasi-random arrangement. Coordinations are Hoppe's effective ones, with their weighted bond lengths. The dopants' and vacancies' sites aren't searched again in the reversed state, so it can differ in energy. Uniform reversal is a climbing elastic band on which the columns of atoms along c are held in step. The atoms are otherwise free. A barrier is its top over the starting state. That top wasn't tested for a second unstable direction, so a lower way may lie beside it. The polarisation is half the charge that a reversal moves along c, by Berry phases. Those phases, and the images' and the reversed state's energies, are at (¼, ¼, ¼). The steepest slope is the field along c at which the band's own path would run downhill throughout. Nothing is relaxed in a field, so it only estimates the intrinsic coercive field. Real films switch by nuclei and moving walls, at lower fields. The free path holds no atoms, and its barrier depends on the cell's size. It was searched with PET-MAD, on which its way between the saddles rests. The other methods have only the saddle that is highest in the main one.", "known_errors": ["The checks against measurements give mean differences, for r²SCAN+rVV10 unless another method is named. Our marks were set beforehand. A value's is in brackets, and changes between compositions or stresses have to be within 50% of their size, with 80% going the right way.", "The polarisation, against the remanent one of AlScN, AlBN, AlYN, AlGdN, GaScN and ZnMgO films: 7% off on 15 values (mark 10%); the changes are 37% off; 6 of 6 go the right way. This met our marks.", "The steepest slope of a uniform reversal's energy against its polarisation, in stress-free cells, against alloy films' coercive fields: 4.0 times as large on 9 values (mark 50%). This missed our marks. In clamped AlScN it's 6 times. Films switch by nuclei and moving walls.", "That slope's relative changes, against those of coercive fields: the changes are 39% off; 12 of 14 go the right way. This met our marks.", "Barriers have no measured values. Other dopants weren't checked, nor the effects of vacancies.", "VASP's r²SCAN+rVV10 differs by 1% on 6 barriers (of 228 meV per formula unit on average).", "In undoped crystals, on 24 barriers (of 409 meV per formula unit on average), the differences from the RPA are 3% for r²SCAN+rVV10, 4% for r²SCAN, 8% for PBEsol, 4% for LDA and 2% for HSE06.", "The free path is searched twice, the second time harder, and the lower sound one is kept. ", "Our DFT code warns that the Berry phases' mesh is coarse, but 2×2×4 k-points changed 7 polarisations by 0.2% at most.", "Another quasi-random arrangement of the dopants changed 12 uniform barriers by 4% on average, and 19 meV per formula unit at most."], "starting_state": {"r²SCAN+rVV10": {"a_A": 3.166, "c_A": 5.147, "c_over_a": 1.626, "mean_u": 0.3763, "least_and_most_buckling_of_a_column_A": [0.61, 0.74], "volume_per_cation_site_A3": 22.34, "by_element": {"Ga": {"coordination": 4.0, "bond_A": 1.94, "bader_charge_e": 1.67}, "Be": {"coordination": 3.1, "bond_A": 1.744, "bader_charge_e": 1.74}, "N": {"coordination": 4.0, "bond_A": 1.929, "bader_charge_e": -1.69}, "O": {"coordination": 3.7, "bond_A": 1.987, "bader_charge_e": -1.37}}}, "gap_eV": {"r²SCAN+rVV10": 2.41, "HSE06": 3.31}}, "uniform_reversal": {"by the layered hexagonal structure": {"motion": "Each buckled layer flattens, and buckles the other way.", "barrier_meV_per_formula_unit": {"r²SCAN+rVV10": 465.4, "r²SCAN": 469.6, "PBEsol": 443.5, "LDA": 461.5, "HSE06": 465.6}, "polarisation_uC_per_cm2": {"r²SCAN+rVV10": 133.4, "r²SCAN": 132.8, "PBEsol": 132.9, "LDA": 135.7}, "steepest_slope_as_a_field_there_and_back_MV_per_cm": {"r²SCAN+rVV10": [37.3, 37.5], "r²SCAN": [37.1, 37.4], "PBEsol": [35.9, 35.7], "LDA": [38.0, 37.9]}, "reversed_state's_energy_meV_per_formula_unit": {"r²SCAN+rVV10": 0.9, "r²SCAN": 0.9, "PBEsol": 0.9, "LDA": 1.0}, "r²SCAN+rVV10": {"anions'_mean_travel_against_the_cations_A": 1.274, "effective_charge_of_an_anion_over_that_travel_e": -2.92, "images": {"charge_switched_uC_per_cm2": [0.0, 5.4, 14.6, 31.8, 59.1, 94.2, 134.0, 173.3, 207.9, 234.8, 251.9, 261.2, 266.8], "energy_meV_per_formula_unit": [0.0, 16.0, 63.5, 152.1, 284.6, 412.7, 466.1, 413.6, 286.1, 153.9, 65.6, 18.0, 0.9], "largest_force_left_eV_per_A": 0.06}}, "top": {"r²SCAN+rVV10": {"a_A": 3.278, "c_A": 4.739, "c_over_a": 1.446, "mean_u": 0.5003, "least_and_most_buckling_of_a_column_A": [0.0, 0.0], "volume_per_cation_site_A3": 22.05, "by_element": {"Ga": {"coordination": 3.5, "bond_A": 1.929, "bader_charge_e": 1.71}, "Be": {"coordination": 3.0, "bond_A": 1.711, "bader_charge_e": 1.75}, "N": {"coordination": 3.4, "bond_A": 1.917, "bader_charge_e": -1.72}, "O": {"coordination": 2.5, "bond_A": 1.817, "bader_charge_e": -1.47}}}, "gap_eV": {"r²SCAN+rVV10": 1.91, "HSE06": 2.74}}}}, "lowest_free_path_found": {"search": "PET-MAD relaxed 10 paths, towards 1 reversed state. The one that was kept, by its r²SCAN+rVV10 top, began as the route by the layered hexagonal structure, taken by single columns. It has 22 high summits in PET-MAD, of which r²SCAN+rVV10 refined 1.", "barrier_meV_per_formula_unit": {"r²SCAN+rVV10": 116.0, "r²SCAN": 110.3, "PBEsol": 108.2, "LDA": 115.8, "HSE06": 107.2}, "r²SCAN+rVV10": {"barrier_eV_per_cell": 5.57, "barrier_over_the_lowest_uniform_one": 0.25, "columns_at_the_top": {"under a fifth of the way": 10, "on their way": 1, "over four fifths of the way": 13}}, "top": {"r²SCAN+rVV10": {"a_A": 3.177, "c_A": 5.23, "c_over_a": 1.646, "mean_u": 0.5167, "least_and_most_buckling_of_a_column_A": [-0.76, 0.74], "volume_per_cation_site_A3": 22.86, "by_element": {"Ga": {"coordination": 3.9, "bond_A": 1.937, "bader_charge_e": 1.68}, "Be": {"coordination": 3.6, "bond_A": 1.781, "bader_charge_e": 1.74}, "N": {"coordination": 3.9, "bond_A": 1.927, "bader_charge_e": -1.69}, "O": {"coordination": 4.0, "bond_A": 1.994, "bader_charge_e": -1.4}}}, "gap_eV": {"r²SCAN+rVV10": 2.16, "HSE06": 3.04}}}, "changes": {"from": "GaN, stress-free", "the barrier to uniform reversal by the layered hexagonal structure, in meV per formula unit": {"r²SCAN+rVV10": -24.8, "r²SCAN": -25.8, "PBEsol": -24.6, "LDA": -25.5, "HSE06": -24.1, "methods_agree_on_the_sign": "yes"}, "the barrier on the lowest free path found, in meV per formula unit": {"r²SCAN+rVV10": -10.2, "r²SCAN": -9.7, "PBEsol": -10.3, "LDA": -10.8, "HSE06": -9.2, "methods_agree_on_the_sign": "yes"}, "the polarisation that reverses by the layered hexagonal structure, in μC/cm²": {"r²SCAN+rVV10": -0.8, "r²SCAN": -0.7, "PBEsol": -0.8, "LDA": -0.9, "methods_agree_on_the_sign": "yes"}}, "r²SCAN+rVV10_structure_at_the_top_by_the_layered_hexagonal_structure": {"cell_A": [[9.833, 0.0, 0.0], [0.0, 11.354, 0.0], [0.0, 0.0, 9.479]], "fractional_positions": {"Ga": "0.0007 0.9989 0.9743; 0.1679 0.2496 0.9693; 0.9992 0.1667 0.2221; 0.1684 0.4145 0.2206; 0.0061 0.9990 0.4641; 0.1712 0.2449 0.4687; 0.0007 0.1666 0.7159; 0.1675 0.4165 0.7172; 0.0000 0.4997 0.9759; 0.1673 0.7514 0.9773; 0.9976 0.6663 0.2198; 0.1717 0.9191 0.2255; 0.0016 0.4996 0.4622; 0.1691 0.7550 0.4608; 0.0047 0.6657 0.7188; 0.1702 0.9174 0.7119; 0.3305 0.0020 0.9689; 0.4998 0.2504 0.9707; 0.3360 0.1631 0.2253; 0.5041 0.4208 0.2196; 0.4964 0.2478 0.4672; 0.3343 0.1636 0.7127; 0.5011 0.4164 0.7183; 0.3341 0.5001 0.9716; 0.5035 0.7463 0.9739; 0.3393 0.6674 0.2235; 0.5004 0.9124 0.2025; 0.3340 0.4999 0.4662; 0.5009 0.7523 0.4634; 0.3336 0.6676 0.7141; 0.4986 0.9166 0.7352; 0.6699 0.0005 0.9722; 0.8334 0.2498 0.9698; 0.6661 0.1668 0.2253; 0.8289 0.4202 0.2192; 0.6625 0.9998 0.4657; 0.8339 0.2515 0.4681; 0.6666 0.1670 0.7123; 0.8326 0.4176 0.7187; 0.6674 0.5032 0.9753; 0.8325 0.7499 0.9529; 0.8305 0.9127 0.2273; 0.6661 0.5037 0.4622; 0.8338 0.7478 0.4857; 0.6628 0.6652 0.7154; 0.8350 0.9192 0.7123", "Be": "0.3332 0.0006 0.4688; 0.6658 0.6670 0.2226", "N": "0.0000 0.9972 0.2251; 0.1683 0.2479 0.2243; 0.9992 0.1665 0.4670; 0.1684 0.4147 0.4713; 0.0004 0.9996 0.7137; 0.1679 0.2489 0.7139; 0.0006 0.1657 0.9713; 0.1663 0.4166 0.9668; 0.0008 0.4983 0.2205; 0.1679 0.7516 0.2223; 0.9998 0.6690 0.4527; 0.1825 0.9238 0.4707; 0.0000 0.5014 0.7180; 0.1668 0.7497 0.7162; 0.9979 0.6681 0.9862; 0.1638 0.9156 0.9671; 0.3371 0.9979 0.1984; 0.5013 0.2516 0.2224; 0.3354 0.1511 0.4674; 0.5002 0.4163 0.4642; 0.3349 0.9997 0.7400; 0.4994 0.2498 0.7158; 0.3340 0.1697 0.9709; 0.5022 0.4173 0.9740; 0.3333 0.5001 0.2168; 0.5155 0.7460 0.2308; 0.3337 0.6671 0.4635; 0.3347 0.5010 0.7214; 0.4970 0.7538 0.7065; 0.3350 0.6683 0.9744; 0.5049 0.9143 0.9703; 0.6631 0.9985 0.2351; 0.8317 0.2511 0.2171; 0.6670 0.1674 0.4715; 0.8329 0.4182 0.4653; 0.6658 0.9973 0.7031; 0.8343 0.2504 0.7211; 0.6664 0.1646 0.9664; 0.8328 0.4172 0.9729; 0.6674 0.5165 0.2204; 0.6672 0.6695 0.4896; 0.8337 0.9128 0.4566; 0.6666 0.4978 0.7175; 0.8383 0.7516 0.7205; 0.6674 0.6676 0.9485; 0.8330 0.9151 0.9834", "O": "0.4826 0.9248 0.4680; 0.8155 0.7411 0.2183"}}, "run_times": ["one route's r²SCAN+rVV10 relaxations and elastic bands in our DFT code, with starts and steps from PET-MAD (96 atoms): 614 s on 8 vCPUs (Intel Xeon).", "a search for paths with PET-MAD, and its r²SCAN+rVV10 saddles in our DFT code, 2 runs (96 atoms): 4,191 to 4,362 s each on 16 vCPUs (AMD EPYC, Intel Xeon).", "r²SCAN+rVV10 single points in our DFT code, with a search for lower electronic states and Bader charges (96 atoms): 764 s on 8 vCPUs (AMD EPYC 9755).", "the phases, bands and saddle relaxed again in r²SCAN, in our DFT code, with steps from PET-MAD (96 atoms): 1,858 s on 8 vCPUs (Intel Xeon).", "r²SCAN single points in our DFT code, with a search for lower electronic states (96 atoms): 414 s on 8 vCPUs (Intel Xeon).", "the phases, bands and saddle relaxed again in PBEsol, in our DFT code, with steps from PET-MAD (96 atoms): 655 s on 8 vCPUs (Intel Xeon).", "PBEsol single points in our DFT code, with a search for lower electronic states (96 atoms): 149 s on 8 vCPUs (Intel Xeon).", "the phases, bands and saddle relaxed again in LDA, in our DFT code, with steps from PET-MAD (96 atoms): 456 s on 8 vCPUs (Intel Xeon).", "LDA single points in our DFT code, with a search for lower electronic states (96 atoms): 127 s on 8 vCPUs (Intel Xeon).", "HSE06 single points in our DFT code, with a search for lower electronic states (96 atoms): 4,683 s on 16 vCPUs (Intel Xeon).", "r²SCAN+rVV10 single points in our DFT code, with a search for lower electronic states and Berry phases (96 atoms): 188 s on 8 vCPUs (Intel Xeon).", "r²SCAN single points in our DFT code, with a search for lower electronic states and Berry phases (96 atoms): 331 s on 8 vCPUs (Intel Xeon).", "PBEsol single points in our DFT code, with a search for lower electronic states and Berry phases (96 atoms): 152 s on 8 vCPUs (Intel Xeon).", "LDA single points in our DFT code, with a search for lower electronic states and Berry phases (96 atoms): 148 s on 8 vCPUs (Intel Xeon)."]}